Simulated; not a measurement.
{"formula": "Ca3Pt7Cu2", "space_group": "R-3m", "property": "electric field gradients and quadrupole couplings", "method": {"name": "r²SCAN", "program": "dft", "known_error": "These runs use's own PAW data, which differ from the ground state's."}, "notes": ["The gradients are for atoms at rest. Vzz is the tensor's principal value of largest size. A coupling is the size of eQVzz/h, for the isotope's tabulated quadrupole moment Q (Stone, IAEA, INDC(NDS)-0833, 2021). A site's number counts its element's sites in the structure's order.", "Spin–orbit coupling is left out, which can move the gradients at and beside Pt. In our tests it moved some heavy elements' by next to nothing, and Bi's in Bi₂Se₃ by over half."], "caution": "Some of these results are doubtful; see the notes after them.", "values": {"sites": {"Ca1": {"Vzz_1e21_V_per_m2": 1.59, "asymmetry": 0.0, "isotope": "43Ca", "quadrupole_coupling_size_MHz": 1.57, "highest_NQR_line_MHz": 0.335}, "Ca2": {"Vzz_1e21_V_per_m2": 0.15, "asymmetry": 0.0, "isotope": "43Ca", "quadrupole_coupling_size_MHz": 0.145, "highest_NQR_line_MHz": 0.031}, "Pt1": {"Vzz_1e21_V_per_m2": -25.8, "asymmetry": 0.0, "Vzz_axis": "along c"}, "Pt2": {"Vzz_1e21_V_per_m2": -26.4, "asymmetry": 0.49, "Vzz_axis": "at 43° to its shortest bond (to Cu)"}, "Cu": {"Vzz_1e21_V_per_m2": -5.09, "asymmetry": 0.0, "isotope": "63Cu", "quadrupole_coupling_size_MHz": 27.1, "highest_NQR_line_MHz": 13.5}}}, "structure": {"cell": {"a": 5.383, "c": 25.507}, "sites": [["Ca", "3a", 0, 0, 0], ["Ca", "6c", 0, 0, 0.1409], ["Pt", "3b", 0, 0, 0.5], ["Pt", "18h", 0.1653, 0.8347, 0.2527], ["Cu", "6c", 0, 0, 0.3333]], "relaxed_in": "r²SCAN", "starting_structure": "a calculated one from the Alexandria database"}, "ground_state": {"method": "r²SCAN", "program": "dft", "energy_above_hull_meV_per_atom": 15, "magnetic_order": "none"}, "notes_on_the_results": {"notes": ["By Löwdin's projections in the DFT code, Pt1's d orbitals hold 9.04 electrons, and dxy + dx²−y² − (dxz + dyz)/2 − dz² is +0.17, with z along the axis of Vzz; Pt2's d orbitals hold 9.08 electrons, and dxy + dx²−y² − (dxz + dyz)/2 − dz² is +0.17, with z along the axis of Vzz. These counts move charge from anions to cations, so they compare only between sites with like neighbours, and to about 0.03 electron. A positive imbalance makes Vzz more positive, but uneven p orbitals, which aren't counted, often outweigh it.", "The gradient at Pt1 and Pt2 is what is left of large parts that cancel.", "At Ca1, Ca2 and Cu, a coarser mesh of k-points may change the gradient by up to a quarter, or by 0.04 × 10²¹ V/m² where it is small.", "We haven't compared a gradient at Pt1 and Pt2 with measurement, so the known error doesn't cover it."]}, "run_times": {"this_property": ["r²SCAN single point with electric field gradients (12 atoms, 864 k-points): 92 s on 4 vCPUs (Intel Xeon).", "r²SCAN single point with electric field gradients on a coarser k-mesh as a check (12 atoms, 500 k-points): 61 s on 4 vCPUs (Intel Xeon).", "r²SCAN single point (12 atoms, 500 k-points): 42 s on 4 vCPUs (Intel Xeon).", "Together these used 13 vCPU-minutes."]}}